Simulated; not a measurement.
{"material": "amorphous SiO₂/largely crystalline HfO₂ with an oxide layer of 75% Lu and 25% Zr", "family": "dipole layers between amorphous silica and largely crystalline hafnia", "design": {"dopant": "Lu", "codopant": "Zr", "share": 25}, "added_cations_1e14_per_cm2": {"Lu": 5.44, "Zr": 1.81}, "method": "Learned potentials made this structure. NEP89 quenched the two films, and PET-MAD relaxed them, and then, with every mass set to 25 u, melted the middle of the stack at 5000 K, held it at 3200 K for 4.5 ps, cooled it to 1400 K in 9 ps and then to 100 K, and relaxed it. r²SCAN at 500 eV (PAW, Γ point, dipole correction) then relaxed it for up to 12 steps, towards 0.12 eV/Å. Atoms tagged 0 stayed where the potentials put them, and those tagged 2 moved as one body. The undoped stacks' and crystalline oxides' values were calculated beforehand in the DFT code, with the same PAW files. A threshold shift is the vacuum step of a blank, which is the same stack with a layer of HfO₂, less this stack's.", "check_against_measurements": "This method missed its check: for six elements, differences between mean shifts were 0.32 V off, where 0.25 was allowed and predicting no change gives 0.44. That supports a large change's direction, and not its size. The other quantities are unchecked. No measured shift was compared for Lu. No measured shift was compared for Zr.", "limits": "There is no silicon channel, gate metal or fixed charge, and the layer was put at the interface by hand. The potentials have no explicit long-range electrostatics. PET-MAD's energies favour large dipoles more than r²SCAN's do, so it probably exaggerates differences between layers. The slab's free faces can set its gap. The melt's height is fixed by an assumed volume for each oxide, which the added thickness mostly repeats.", "note": "This is one small glass. Its step scatters from glass to glass by 0.6 to 1.2 V, depending on the layer, so only the mean of many is a prediction. A state's shares are as the DFT code divides it among the atoms, and another division would give other shares.", "zero_of_the_shifts": "The blank only adds HfO₂ to HfO₂, which should shift nothing, yet its vacuum step lies 0.26 ± 0.05 V from that of the stack with no layer, for an unknown cause. So the zero of these shifts is unsure by about that much, and those from the blank were mostly more negative than the measured ones. This layer's mean shift is negative from the blank and positive from the stack with no layer, so the calculation doesn't show which way it moves a threshold.", "threshold_shift_of_all_cells_V": {"mean": -0.255, "standard_error": 0.071, "cells": 127, "mean_from_the_stack_with_no_layer": 0.009}, "r2SCAN": {"vacuum_step_hafnia_less_silica_eV": -1.889, "slab_gap_eV": 3.795, "highest_filled_state_shares": {"Si": 0.04, "O": 0.92, "Hf": 0.0, "Lu": 0.04, "Zr": 0.0}, "lowest_empty_state_shares": {"Si": 0.01, "O": 0.44, "Hf": 0.39, "Lu": 0.11, "Zr": 0.05}, "threshold_shift_V": 0.105, "largest_force_left_eV_per_angstrom": 0.495, "dopants": {"Lu": {"effective_coordination_number": 5.3, "oxygen_bond_angstrom": 2.211, "share_of_its_oxygens_on_Si": 0.66, "share_of_its_oxygens_on_Hf": 0.41}, "Zr": {"effective_coordination_number": 4.57, "oxygen_bond_angstrom": 2.038, "share_of_its_oxygens_on_Si": 0.8, "share_of_its_oxygens_on_Hf": 0.1}}, "Si_O_Si_bridges": 37, "oxygens_on_one_Si": 22, "O_O_bonds": 0}, "structure_from_the_learned_potentials": {"cell_angstrom": [10.5, 10.5, 29.0], "elements": "Si Si Si O O Si O Si O O O O O Si O Si O Si O O O Si O O Si O O O O O Si Si Si O Si Si O Si O O O O Si O Si O O O O O Si Si O O O Si Si O O O Si O O Si O O O O O O O O O O Hf O Hf Hf Hf O O Hf O O O O O O Hf Hf O Hf Hf O O Hf Hf O O Hf Hf Hf O O O Hf O Hf O Hf Hf O O O O O Hf O O Hf O O O O O O O O O O Hf O O O O O Hf O O Hf O O O Hf Lu O Zr O Lu O O Lu O O Lu O O Lu Lu O Zr O O O O", "tags": "011111111000010101011101111100100011001111100111110000000001000010010111211122221121122112212122121221212111221211121122111121211211222121222221111111111111111111111", "positions_angstrom": [[6.223, 4.49, 6.47], [6.093, 4.262, 9.573], [8.485, 2.643, 10.584], [2.891, 2.32, 11.559], [1.549, 3.451, 16.924], [2.373, 5.912, 9.74], [1.151, 5.085, 8.991], [0.097, 8.894, 13.181], [1.66, 9.192, 13.672], [4.187, 0.811, 5.82], [7.568, 8.087, 5.921], [6.368, 3.982, 7.998], [7.666, 4.291, 5.722], [2.683, 3.649, 15.664], [9.73, 7.758, 7.402], [3.249, 0.739, 11.421], [4.166, 2.169, 8.014], [6.266, 9.982, 15.233], [9.373, 4.705, 7.657], [7.292, 3.753, 10.525], [6.528, 10.326, 13.667], [8.198, 3.93, 15.082], [4.89, 8.663, 6.275], [1.008, 7.556, 16.396], [4.778, 7.489, 15.484], [3.758, 6.389, 8.88], [9.618, 10.032, 13.712], [7.048, 10.132, 10.757], [3.679, 10.112, 8.113], [10.27, 10.38, 7.13], [7.463, 0.11, 9.275], [9.988, 9.17, 8.144], [6.169, 7.696, 6.73], [6.127, 0.39, 8.295], [5.203, 7.132, 9.374], [3.789, 3.722, 11.379], [9.416, 6.224, 5.373], [9.2, 7.764, 5.868], [9.822, 3.432, 10.066], [2.798, 4.964, 10.998], [9.778, 3.283, 18.067], [0.143, 8.794, 11.529], [1.328, 8.846, 10.384], [8.571, 9.499, 8.821], [10.389, 3.931, 8.669], [4.733, 4.094, 12.602], [8.211, 1.54, 9.419], [6.016, 5.846, 10.012], [1.924, 7.336, 10.428], [3.513, 8.571, 15.339], [9.216, 4.729, 6.026], [3.746, 9.859, 6.493], [6.428, 7.874, 8.354], [5.076, 3.48, 5.865], [2.205, 9.547, 5.952], [0.645, 10.102, 5.797], [0.906, 2.618, 6.127], [0.977, 9.071, 8.764], [0.717, 1.18, 5.325], [4.738, 3.538, 10.053], [3.995, 2.358, 6.394], [5.842, 6.102, 6.432], [2.51, 2.918, 6.002], [4.596, 0.791, 8.776], [4.506, 0.72, 10.379], [0.59, 2.769, 7.747], [10.373, 3.712, 5.451], [2.167, 10.191, 10.816], [10.183, 8.895, 5.102], [2.185, 4.952, 14.903], [7.481, 0.16, 16.047], [4.818, 8.221, 10.476], [9.762, 4.646, 22.076], [6.353, 3.616, 17.985], [8.057, 4.728, 18.496], [2.676, 5.712, 18.349], [1.013, 0.511, 22.369], [6.262, 8.42, 23.466], [2.758, 3.173, 23.468], [6.262, 9.894, 22.077], [4.605, 6.626, 14.132], [9.787, 1.948, 19.769], [6.262, 1.921, 21.883], [0.85, 8.473, 19.494], [9.798, 6.004, 18.2], [4.51, 1.877, 23.841], [1.012, 1.882, 23.841], [4.513, 0.802, 20.296], [6.188, 2.29, 19.76], [9.762, 3.175, 23.469], [2.763, 9.896, 22.083], [9.661, 7.392, 19.786], [6.259, 3.172, 23.468], [1.145, 3.3, 19.816], [1.012, 7.13, 23.842], [9.765, 8.424, 23.47], [4.406, 10.003, 18.672], [2.762, 1.924, 21.883], [4.543, 6.073, 20.068], [4.512, 0.51, 22.368], [4.51, 5.758, 22.362], [0.919, 9.226, 17.553], [6.265, 7.17, 21.879], [7.932, 4.89, 13.836], [8.008, 1.877, 23.84], [0.192, 1.98, 16.566], [8.041, 8.535, 19.873], [2.745, 2.003, 19.801], [8.013, 7.127, 23.835], [1.011, 5.763, 22.366], [6.234, 7.526, 19.769], [1.008, 4.324, 23.895], [4.349, 3.317, 19.504], [4.849, 0.271, 15.642], [0.991, 0.835, 20.284], [4.51, 4.318, 23.889], [0.928, 4.773, 18.553], [8.007, 3.283, 19.923], [9.768, 1.926, 21.885], [2.763, 8.422, 23.468], [9.48, 2.732, 15.143], [6.519, 6.1, 18.348], [6.006, 1.012, 18.226], [8.067, 0.788, 20.103], [8.01, 4.319, 23.891], [1.182, 0.194, 16.07], [9.764, 9.896, 22.082], [2.658, 2.15, 14.983], [8.441, 4.968, 16.337], [6.261, 4.644, 22.076], [2.743, 7.344, 19.708], [8.135, 5.95, 20.238], [4.513, 7.125, 23.835], [2.761, 7.173, 21.881], [9.772, 7.176, 21.882], [6.062, 8.91, 18.245], [8.011, 5.758, 22.364], [0.97, 6.029, 20.239], [2.759, 4.646, 22.08], [8.012, 0.508, 22.368], [4.514, 9.567, 23.893], [8.01, 9.568, 23.894], [1.014, 9.572, 23.898], [4.708, 5.084, 18.15], [5.555, 2.211, 16.461], [9.403, 8.565, 17.506], [5.857, 9.17, 11.932], [3.81, 0.122, 12.828], [2.061, 7.045, 14.572], [4.096, 3.792, 16.505], [8.607, 2.064, 12.05], [6.148, 5.623, 12.936], [10.362, 7.45, 13.991], [6.162, 8.378, 15.478], [7.894, 10.055, 18.225], [4.404, 8.574, 20.133], [4.586, 6.559, 16.762], [9.484, 7.017, 16.018], [8.315, 1.107, 13.821], [7.007, 2.814, 15.117], [2.893, 0.018, 14.713], [2.997, 0.943, 18.162], [2.872, 8.727, 18.117], [6.714, 7.588, 12.422], [9.98, 0.716, 18.012]]}, "structure_after_r2SCAN": {"cell_angstrom": [10.5, 10.5, 29.0], "elements": "Si Si Si O O Si O Si O O O O O Si O Si O Si O O O Si O O Si O O O O O Si Si Si O Si Si O Si O O O O Si O Si O O O O O Si Si O O O Si Si O O O Si O O Si O O O O O O O O O O Hf O Hf Hf Hf O O Hf O O O O O O Hf Hf O Hf Hf O O Hf Hf O O Hf Hf Hf O O O Hf O Hf O Hf Hf O O O O O Hf O O Hf O O O O O O O O O O Hf O O O O O Hf O O Hf O O O Hf Lu O Zr O Lu O O Lu O O Lu O O Lu Lu O Zr O O O O", "tags": "011111111000010101011101111100100011001111100111110000000001000010010111211122221121122112212122121221212111221211121122111121211211222121222221111111111111111111111", "positions_angstrom": [[6.223, 4.49, 6.47], [6.051, 4.221, 9.54], [8.465, 2.636, 10.533], [2.862, 2.373, 11.516], [1.58, 3.518, 16.44], [2.375, 5.928, 9.753], [1.156, 5.082, 9.012], [0.11, 8.888, 13.072], [1.655, 9.202, 13.591], [4.187, 0.811, 5.82], [7.568, 8.087, 5.921], [6.368, 3.982, 7.998], [7.666, 4.291, 5.722], [2.861, 3.678, 15.339], [9.73, 7.758, 7.402], [3.258, 0.798, 11.373], [4.166, 2.169, 8.014], [6.394, 9.855, 15.176], [9.373, 4.705, 7.657], [7.239, 3.745, 10.551], [6.473, 10.206, 13.588], [8.208, 3.858, 14.779], [4.89, 8.663, 6.275], [1.037, 7.647, 16.13], [5.069, 7.38, 14.967], [3.771, 6.404, 8.888], [9.572, 9.928, 13.687], [7.027, 10.157, 10.758], [3.679, 10.112, 8.113], [10.27, 10.38, 7.13], [7.454, 0.109, 9.273], [9.988, 9.17, 8.144], [6.169, 7.696, 6.73], [6.127, 0.39, 8.295], [5.215, 7.12, 9.366], [3.79, 3.748, 11.366], [9.416, 6.224, 5.373], [9.2, 7.764, 5.868], [9.783, 3.46, 10.053], [2.813, 5.013, 11.026], [9.869, 3.328, 17.715], [0.129, 8.866, 11.435], [1.363, 8.878, 10.352], [8.571, 9.499, 8.821], [10.389, 3.931, 8.669], [4.832, 4.079, 12.515], [8.173, 1.567, 9.356], [6.038, 5.81, 9.978], [1.949, 7.364, 10.435], [3.769, 8.42, 14.81], [9.216, 4.729, 6.026], [3.746, 9.859, 6.493], [6.428, 7.874, 8.354], [5.076, 3.48, 5.865], [2.205, 9.547, 5.952], [0.645, 10.102, 5.797], [0.906, 2.618, 6.127], [0.977, 9.071, 8.764], [0.717, 1.18, 5.325], [4.672, 3.568, 9.988], [3.995, 2.358, 6.394], [5.842, 6.102, 6.432], [2.51, 2.918, 6.002], [4.596, 0.791, 8.776], [4.518, 0.788, 10.362], [0.59, 2.769, 7.747], [10.373, 3.712, 5.451], [2.203, 10.217, 10.781], [10.183, 8.895, 5.102], [2.42, 4.948, 14.481], [7.663, 0.088, 15.823], [4.912, 8.129, 10.564], [9.89, 4.753, 21.691], [6.399, 3.718, 17.653], [8.132, 4.777, 18.12], [2.786, 5.895, 17.958], [1.141, 0.618, 21.984], [6.39, 8.526, 23.081], [2.886, 3.28, 23.083], [6.39, 10.0, 21.692], [5.239, 6.804, 13.473], [9.92, 2.035, 19.417], [6.389, 2.028, 21.498], [0.962, 8.558, 19.168], [9.887, 6.041, 17.781], [4.638, 1.983, 23.456], [1.14, 1.988, 23.456], [4.628, 0.878, 19.904], [6.285, 2.415, 19.402], [9.89, 3.282, 23.084], [2.891, 10.003, 21.698], [9.74, 7.458, 19.386], [6.387, 3.278, 23.083], [1.304, 3.406, 19.365], [1.14, 7.236, 23.457], [9.893, 8.531, 23.085], [4.559, 10.137, 18.204], [2.89, 2.03, 21.498], [4.652, 6.202, 19.704], [4.64, 0.616, 21.983], [4.637, 5.865, 21.977], [0.94, 9.338, 17.258], [6.393, 7.276, 21.494], [8.12, 4.703, 13.446], [8.136, 1.983, 23.454], [0.207, 2.048, 16.267], [8.132, 8.615, 19.604], [2.909, 2.126, 19.41], [8.141, 7.233, 23.45], [1.139, 5.87, 21.98], [6.325, 7.64, 19.406], [1.136, 4.43, 23.51], [4.474, 3.461, 19.256], [4.967, 0.022, 15.742], [1.155, 0.936, 19.877], [4.638, 4.424, 23.504], [1.067, 4.899, 18.143], [8.118, 3.363, 19.554], [9.896, 2.032, 21.5], [2.89, 8.529, 23.083], [9.472, 2.682, 14.862], [6.642, 6.229, 17.978], [6.198, 1.123, 17.895], [8.229, 0.881, 19.798], [8.138, 4.426, 23.506], [1.322, 0.35, 15.81], [9.892, 10.003, 21.696], [3.251, 2.157, 14.843], [8.438, 4.962, 15.977], [6.389, 4.75, 21.691], [2.838, 7.501, 19.323], [8.277, 6.014, 19.852], [4.641, 7.231, 23.45], [2.888, 7.28, 21.496], [9.9, 7.282, 21.497], [6.206, 9.0, 17.886], [8.139, 5.865, 21.979], [1.057, 6.11, 19.836], [2.887, 4.752, 21.695], [8.14, 0.615, 21.983], [4.642, 9.673, 23.508], [8.138, 9.675, 23.509], [1.142, 9.678, 23.513], [4.835, 5.204, 17.809], [5.377, 2.225, 16.151], [9.47, 8.588, 17.308], [6.21, 8.814, 11.94], [3.771, 0.248, 12.808], [2.076, 7.054, 14.357], [4.112, 3.922, 16.354], [8.627, 2.011, 11.964], [6.52, 5.456, 12.34], [10.413, 7.385, 13.769], [6.458, 8.237, 15.306], [8.021, 10.153, 17.986], [4.486, 8.691, 19.689], [4.73, 6.423, 16.181], [9.461, 7.081, 15.742], [8.254, 1.028, 13.692], [6.989, 2.774, 14.897], [3.054, -0.052, 14.591], [3.341, 1.245, 17.693], [2.932, 8.947, 17.694], [7.419, 7.408, 11.979], [10.083, 0.734, 17.711]]}, "run_times": ["melt and quench of 2 cells with the learned potential PET-MAD, 64 runs (165 atoms): 2,137 to 4,841 s each on 4 vCPUs (AMD EPYC, Intel Xeon).", "r²SCAN relaxation, 127 runs (165 atoms): 140 to 736 s each on 16 vCPUs (AMD EPYC, Intel Xeon).", "HSE06 single point, 4 runs (165 atoms): 404 to 910 s each on 16 vCPUs (AMD EPYC, Intel Xeon)."]}